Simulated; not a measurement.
{"what": "The passage of one Pb atom through monolayer 1T-ZrS₂ with one S vacancy in the upper face.", "series": ["Metals through monolayer 1T-ZrS₂ with one S vacancy in the upper face (the metal changes)", "Pb through openings in monolayer 1T-ZrS₂ (the opening changes)", "Pb through sheets with one chalcogen vacancy in the upper face (the sheet changes)"], "method": "Plane-wave PAW DFT in our DFT code, with a smooth cutoff about 330 eV, Gaussian smearing of 0.01 eV, a dipole correction and a search for lower electronic states at each minimum and top. Structures, and every value that names no other method, are from r²SCAN+rVV10 on Γ alone, at its own lattice constant. The values of HSE06+rVV10, rev-vdW-DF2, RPBE are single points at those structures, and not their own minima or saddles. HSE06's rVV10 has our DFT code's own fitted damping. RPBE has no dispersion. Each value under energies includes the change that r²SCAN+rVV10 gave on a Γ-centred 3×3 k-mesh. The periodic cell is neutral, with one guest, and the sheet free-standing, with no substrate, metal film or field. Energies are static, with no zero-point or thermal terms, and with collinear spin and no spin–orbit coupling.", "search": "The learned potential PET-MAD-S 1.6 proposed the structures: it dropped the atom on up to ten spots of each face (or of one, where they're alike) and put it at 16 random places in the sheet, all within 2.7 Å of the defect's middle, and relaxed 13 ways through, of which 2 had their minima relaxed in DFT. The minima and tops given here were then relaxed in r²SCAN+rVV10, with every atom free and the cell fixed, the tops by a climbing elastic band. The atom was also dropped into the widest channel in r²SCAN+rVV10 itself. The path is the lowest over all those hops, which may be joined through copies by symmetry. Hops that looked far lower than the highest weren't climbed. No path was tried on which the atom stays behind in place of one of the sheet's, so a lower route may exist. The landings and the path were chosen on the coarser k-mesh. In choosing the deepest minimum, one more within 0.15 eV of the lowest was also compared on the finer one.", "lab_check": "The barriers are unchecked, as we found no measured one for a metal's passage through a known opening. Against related measurements, mostly on supported sheets or bulk crystals, r²SCAN+rVV10 missed two of our marks. Taking a top under the free atom's energy plus 0.3 eV as passable, it gave 4 of 5 reported outcomes (3 of them inferred with DFT's help), but not the only one that was blocked, Au at bilayer silica. For K on graphene it gave a binding 46% (0.46 eV) stronger, and a height just over 7% lower, than those on graphite, against marks of 25% and 7%. It met our marks on 6 bond lengths in graphene's holes (1.2% off on average; 4 are EXAFS fits of N-doped carbon powders) and on adatoms' sites and magnetism (5 of 6 right, but not Co's site).", "known_errors": "The search can miss a lower path or minimum. A second one, with other random starts and twice the effort, moved 5 of 58 random cases' barriers by over 0.1 eV: one down by 0.4 eV (53%), and four up by 8 to 14%. Another learned potential led DFT to a barrier over 0.1 eV lower in 2 of 27 (by 4 to 5%), and to such a deeper minimum in 1 of 28 (by 7% of its binding). Cells about twice as large moved 10 barriers by 0.05 eV on average (1.5% of their mean, but 45% of the smallest), and their binding energies by up to 7%, though the cases that depend most on the k-mesh weren't among them. In 4 cases VASP, on the same structures, differed by up to 0.02 eV in the barrier (at most 8%) and up to 0.13 eV in the binding energy (29% of that one).", "definitions": "A minimum counts if the guest has pulled none of the sheet's atoms from its place and lies within 3.5 Å of the defect's axis, or else only where no other was found. A landing is the lowest such one that an atom dropped from that side relaxed into, which can lie within the sheet, or at which the proposed paths stopped at over 1.9 Å from the middle on that side, if the way from there has the same top. A barrier is the path's top over that landing, so it leaves out the energy to get away again afterwards. The binding energy is the free atom's and the empty sheet's, less that of the deepest minimum that counts, which needn't lie on the path. A height is over the sheet's middle plane, as that lies about the atom. The solid metal is fcc Pb.", "empty_sheet": {"cell": "Zr16S31", "unstrained_lattice_constant_A": 3.678, "faces_are_alike": false, "widest_straight_channel_radius_to_the_nuclei_A": 2.06, "cell_moment_muB": {"r²SCAN+rVV10": 0.0, "HSE06+rVV10": 0.0, "rev-vdW-DF2": 0.0, "RPBE": 0.0}, "highest_filled_and_lowest_empty_level_from_the_upper_vacuum_eV": {"r²SCAN+rVV10": [-5.3, -5.15], "HSE06+rVV10": [-5.33, -5.0]}, "about": "This is the lowest form that was found from starts near the plain cut. One whose atoms have hopped to other sites could be lower.", "largest_move_as_the_opening_relaxed_A": 0.44}, "free_atom_moment_muB": {"r²SCAN+rVV10": 2.0, "HSE06+rVV10": 2.0, "rev-vdW-DF2": 2.0, "RPBE": 2.0}, "energies": {"barrier_from_above_eV": {"r²SCAN+rVV10": 3.8, "HSE06+rVV10": 3.57, "rev-vdW-DF2": 3.58, "RPBE": 3.57}, "barrier_from_below_eV": {"r²SCAN+rVV10": 2.84, "HSE06+rVV10": 2.52, "rev-vdW-DF2": 2.82, "RPBE": 2.9}, "binding_energy_eV": {"r²SCAN+rVV10": 2.95, "HSE06+rVV10": 3.05, "rev-vdW-DF2": 3.01, "RPBE": 2.32}, "top_over_the_free_atom_eV": {"r²SCAN+rVV10": 0.85, "HSE06+rVV10": 0.52, "rev-vdW-DF2": 0.56, "RPBE": 1.25}, "deepest_minimum_over_the_solid_metal_eV": {"r²SCAN+rVV10": 0.15}, "top_over_the_solid_metal_eV": {"r²SCAN+rVV10": 3.95}, "deepest_minimum_over_an_adatom_on_the_perfect_sheet_eV": {"r²SCAN+rVV10": -0.62, "HSE06+rVV10": -0.81, "rev-vdW-DF2": -0.43, "RPBE": -0.33}, "top_over_an_adatom_on_the_perfect_sheet_eV": {"r²SCAN+rVV10": 3.18, "HSE06+rVV10": 2.76, "rev-vdW-DF2": 3.15, "RPBE": 3.24}}, "agreement": {"barrier_from_above": "The 4 functionals span 0.23 eV (6% of r²SCAN+rVV10's value), and agree on the sign.", "binding_energy": "The 4 functionals span 0.73 eV (25% of r²SCAN+rVV10's value), and agree on the sign.", "top_over_the_free_atom": "The 4 functionals span 0.73 eV (86% of r²SCAN+rVV10's value), and agree on the sign."}, "rates": {"about": "log₁₀ of the passages a second of an atom at the upper landing, by Arrhenius's law with an assumed, and not calculated, attempt frequency of 10¹³ per second. It leaves out getting away on the far side, and the atom's leaving by easier ways.", "at_100_C": {"r²SCAN+rVV10": -38.3, "HSE06+rVV10": -35.2, "rev-vdW-DF2": -35.4, "RPBE": -35.2, "spread_in_decades": 3.1}, "at_400_C": {"r²SCAN+rVV10": -15.5, "HSE06+rVV10": -13.7, "rev-vdW-DF2": -13.8, "RPBE": -13.7, "spread_in_decades": 1.7}}, "landing_from_above": {"height_A": 2.57, "nearest_neighbours_A": {"S": [2.79, 2.79], "Zr": [3.4, 3.4]}, "guest_hirshfeld_moment_muB": 0.01, "guest_bader_charge_e": 0.44, "largest_move_of_a_sheet_atom_A": 0.28, "cell_moment_muB": {"r²SCAN+rVV10": 2.0, "HSE06+rVV10": 2.0, "rev-vdW-DF2": 2.0, "RPBE": 2.0}, "about_the_moments": "On the finer k-mesh r²SCAN+rVV10 gives the cell 0.0 μB, so these moments, and the splitting of any levels, come partly from the coarser one.", "highest_filled_and_lowest_empty_level_from_the_upper_vacuum_eV": {"r²SCAN+rVV10": [-5.03, -4.93], "HSE06+rVV10": [-5.06, -4.77]}}, "landing_from_below": {"height_A": -3.26, "nearest_neighbours_A": {"S": [2.69, 2.69, 2.76], "Zr": [3.34]}, "guest_hirshfeld_moment_muB": 0.06, "guest_bader_charge_e": 1.04, "largest_move_of_a_sheet_atom_A": 0.5, "cell_moment_muB": {"r²SCAN+rVV10": 2.0, "HSE06+rVV10": 2.0, "rev-vdW-DF2": 2.0, "RPBE": 2.0}, "about_the_moments": "On the finer k-mesh r²SCAN+rVV10 gives the cell 1.56 μB, so these moments, and the splitting of any levels, come partly from the coarser one.", "highest_filled_and_lowest_empty_level_from_the_upper_vacuum_eV": {"r²SCAN+rVV10": [-5.34, -5.17], "HSE06+rVV10": [-5.36, -5.03]}}, "top_of_the_path": {"height_A": -2.11, "nearest_neighbours_A": {"S": [2.74, 2.74, 2.79], "Zr": [3.18]}, "guest_hirshfeld_moment_muB": 0.0, "guest_bader_charge_e": 0.47, "sheet_bonds_opened": ["S–Zr from 2.54 to 4.43 Å", "S–Zr from 2.54 to 4.43 Å"], "largest_move_of_a_sheet_atom_A": 1.27, "cell_moment_muB": {"r²SCAN+rVV10": 2.0, "HSE06+rVV10": 2.0, "rev-vdW-DF2": 2.0, "RPBE": 2.0}, "highest_filled_and_lowest_empty_level_from_the_upper_vacuum_eV": {"r²SCAN+rVV10": [-5.26, -5.05], "HSE06+rVV10": [-5.34, -4.9]}, "energy_of_bending_the_sheet_alone_eV": 4.28}, "path": {"about": "From above to below, in r²SCAN+rVV10, without the finer mesh. Energies count from the landing from above, and the images' include the smearing's entropy.", "steps": [{"minimum_eV": 0.0, "height_A": 2.57, "nearest_neighbours_A": {"S": [2.79, 2.79], "Zr": [3.4, 3.4]}}, {"hop": "climbed", "top_eV": 2.52, "images_height_A": [2.57, 2.56, 2.3, 1.57, 1.33, 0.99, 0.85, 0.58], "images_eV": [0.0, 0.05, 0.64, 1.67, 1.98, 2.52, 2.37, 2.24], "images_cell_moment_muB": [2.0, 2.0, 2.0, 0.0, 0.0, 0.0, 0.0, 0.0]}, {"minimum_eV": 2.24, "height_A": 0.58, "nearest_neighbours_A": {"S": [2.71, 2.71], "Zr": [3.02, 3.26, 3.26]}}, {"hop": "climbed", "top_eV": 3.74, "images_height_A": [0.58, 0.1, -0.5, -1.48, -2.11, -2.78, -3.16, -3.34, -3.12], "images_eV": [2.24, 2.48, 3.03, 3.55, 3.74, 2.86, 0.97, 1.06, 0.89], "images_cell_moment_muB": [0.0, 0.0, 0.0, 0.0, 2.0, 2.0, 0.0, 2.0, 2.0], "its_dips_relaxed": [{"minimum_eV": 0.86, "height_A": -3.26, "nearest_neighbours_A": {"S": [2.69, 2.69, 2.75], "Zr": [3.34]}}]}, {"minimum_eV": 0.89, "height_A": -3.12, "nearest_neighbours_A": {"S": [2.68, 2.68, 2.68]}}, {"hop": "not climbed, as it looked far lower than the highest"}, {"minimum_eV": 0.86, "height_A": -3.26, "nearest_neighbours_A": {"S": [2.69, 2.69, 2.76], "Zr": [3.34]}}], "crosses_this_far_from_the_axis_A": 1.3, "higher_paths_tops_eV": [4.19]}, "structures": {"about": "Cartesian positions in Å, from r²SCAN+rVV10, of the guest and of 24 of the sheet's atoms about its way.", "cell": [[14.714, 0.0, 0.0], [-7.357, 12.742, 0.0], [0.0, 0.0, 17.0]], "empty": ["Zr -2.12 1.22 -0.30", "S -1.79 -1.03 -1.42", "S -1.84 3.08 1.37", "S -3.85 2.22 -1.59", "Zr 1.88 -5.37 0.07", "Zr 0.00 -2.44 -0.30", "S 1.75 -3.13 1.37", "S 0.00 -4.44 -1.59", "Zr 2.12 1.22 -0.30", "S 3.59 0.05 1.37", "S 1.79 -1.03 -1.42", "Zr 0.00 4.25 0.01", "S 1.84 3.08 1.37", "S 0.00 2.06 -1.42", "Zr 3.68 -2.12 0.01", "S 3.68 -4.26 -1.41", "S 3.85 2.22 -1.59", "S -3.59 0.05 1.37", "S -5.53 -1.05 -1.41", "Zr -1.88 -5.37 0.07", "S 0.00 -6.36 1.52", "Zr -3.68 -2.12 0.01", "S -1.75 -3.13 1.37", "S -3.68 -4.26 -1.41"], "landing_from_above": ["Pb -0.94 -0.54 2.31", "Zr -1.97 1.14 -0.46", "S -1.89 -1.09 -1.67", "S -1.78 2.97 1.32", "S -3.86 2.22 -1.54", "Zr 1.85 -5.33 0.12", "Zr 0.00 -2.27 -0.46", "S 1.69 -3.03 1.32", "S -0.01 -4.45 -1.54", "Zr 2.02 1.17 -0.25", "S 3.53 0.01 1.41", "S 1.87 -1.02 -1.56", "Zr 0.00 4.27 -0.02", "S 1.78 3.05 1.41", "S 0.05 2.13 -1.56", "Zr 3.69 -2.14 -0.02", "S 3.65 -4.27 -1.40", "S 3.82 2.21 -1.45", "S -3.49 0.00 1.34", "S -5.57 -1.02 -1.44", "Zr -1.84 -5.35 0.08", "S -0.01 -6.31 1.60", "Zr -3.73 -2.16 -0.16", "S -1.74 -3.02 1.34", "S -3.67 -4.31 -1.45"], "landing_from_below": ["Pb 0.00 -2.07 -3.11", "Zr -2.10 1.29 -0.27", "S -1.71 -1.11 -1.28", "S -1.82 3.13 1.34", "S -3.83 2.20 -1.61", "Zr 1.89 -5.36 0.09", "Zr 0.00 -2.53 0.20", "S 1.90 -3.21 1.60", "S 0.00 -4.30 -1.50", "Zr 2.10 1.29 -0.27", "S 3.57 0.06 1.36", "S 1.71 -1.11 -1.28", "Zr 0.00 4.29 -0.11", "S 1.82 3.13 1.33", "S 0.00 2.03 -1.49", "Zr 3.74 -2.18 0.08", "S 3.65 -4.22 -1.43", "S 3.83 2.20 -1.61", "S -3.57 0.06 1.36", "S -5.50 -1.07 -1.42", "Zr -1.89 -5.36 0.09", "S 0.00 -6.39 1.51", "Zr -3.74 -2.19 0.08", "S -1.90 -3.21 1.59", "S -3.65 -4.23 -1.44"], "top_of_the_path": ["Pb 0.00 -1.67 -2.05", "Zr -2.16 1.11 -0.51", "S -2.61 -0.83 -1.99", "S -1.79 2.99 1.24", "S -3.99 2.27 -1.52", "Zr 2.04 -5.35 0.02", "Zr 0.00 -3.07 0.80", "S 2.25 -3.23 1.62", "S 0.00 -4.37 -1.33", "Zr 2.16 1.11 -0.51", "S 3.49 0.03 1.33", "S 2.61 -0.83 -1.99", "Zr 0.00 4.17 -0.16", "S 1.79 2.99 1.24", "S 0.00 1.91 -1.61", "Zr 3.78 -2.06 -0.14", "S 3.70 -4.25 -1.51", "S 3.99 2.27 -1.52", "S -3.49 0.03 1.33", "S -5.69 -0.91 -1.34", "Zr -2.04 -5.35 0.03", "S 0.00 -6.06 1.55", "Zr -3.78 -2.06 -0.14", "S -2.26 -3.23 1.62", "S -3.70 -4.25 -1.51"]}, "run_times": ["relaxation with r²SCAN+rVV10 in our DFT code (3 atoms): 7 s on 8 vCPUs (AMD EPYC).", "starting structures, relaxed by the learned potential PET-MAD-S 1.6 (47 atoms): 32 s on 4 vCPUs (AMD EPYC).", "r²SCAN+rVV10 relaxations in our DFT code, with searches for lower electronic states, 25 runs (47 to 48 atoms): 45 to 910 s each on 16 vCPUs (AMD EPYC, AMD EPYC 9755, Intel Xeon).", "a search for resting places and paths, by the learned potential PET-MAD-S 1.6 (48 atoms): 387 s on 8 vCPUs (Intel Xeon).", "r²SCAN+rVV10 climbing elastic band in our DFT code, with a search for lower electronic states at its top, 3 runs (48 atoms): 730 to 1,427 s each on 16 vCPUs (AMD EPYC, AMD EPYC 9755, Intel Xeon).", "single points in our DFT code, with searches for lower electronic states, by r²SCAN+rVV10, rev-vdW-DF2, RPBE, 6 runs (1 to 48 atoms): 110 to 1,208 s each on 16 vCPUs (AMD EPYC, Intel Xeon, Intel Xeon Platinum 8488C).", "HSE06+rVV10 single point in our DFT code, started from r²SCAN+rVV10's, with searches for lower electronic states, 3 runs (48 atoms): 23 to 33 s each on one H100.", "single points in our DFT code, with searches for lower electronic states, by r²SCAN+rVV10 (47 atoms): 72 s on 16 vCPUs (AMD EPYC).", "HSE06+rVV10 single point in our DFT code, started from r²SCAN+rVV10's, with searches for lower electronic states, 2 runs (1 to 47 atoms): 18 to 36 s each on one H200.", "r²SCAN+rVV10 relaxation of the solid metal in our DFT code (1 atoms): 10 s on 8 vCPUs (AMD EPYC)."]}